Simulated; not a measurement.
{"formula": "LiMnTiO4", "space_group": "C2/c", "property": "altermagnetism and spin splitting", "method": {"name": "r²SCAN+U (U = 1.7 eV on Mn and 1.4 eV on Ti)", "program": "dft", "known_error": "Its classing of a given order agreed with a second analysis for all 137 antiferromagnets in our tests, and r²SCAN overstated the largest splitting by 40% in the one metal that we set against photoemission (Yang et al., arXiv:2405.12575)."}, "notes": ["The remaining notes are on the crystal's structure and ground state.", "In our tests on oxides, the gap in r²SCAN with a U missed measured ones by 0.5 eV on average, and was about as often too wide as too narrow.", "r²SCAN+U can choose the wrong magnetic order, or give one to a crystal that really has none.", "With a U, an order of the d orbitals can distort a crystal far more than it really does."], "caution": "Some of these results are doubtful; see the notes after them.", "structure": {"cell": {"a": 8.198, "b": 8.232, "c": 5.969, "beta": 132.54}, "sites": [["Li", "4e", 0, 0.3744, 0.25], ["Mn", "4c", 0.25, 0.25, 0], ["Ti", "4a", 0, 0, 0], ["O", "8f", 0.0186, 0.2338, 0.002], ["O", "8f", 0.2189, 0.0113, 0.9567]], "relaxed_in": "r²SCAN+U (U = 1.7 eV on Mn and 1.4 eV on Ti)", "starting_structure": "a calculated one from the Materials Project"}, "values": {"is_altermagnet": true, "largest_spin_moment_within_a_sphere_μB": 3.31, "wave_type": "d", "mean_splitting_in_the_top_1_eV_of_filled_states_eV": 0.117, "mean_splitting_in_the_bottom_1_eV_of_empty_states_eV": 0.11, "largest_splitting_in_those_filled_states_eV": 0.442, "is_clearly_below_other_sorts_of_order": false, "best_other_order_less_best_altermagnet_meV_per_magnetic_atom": -1.4}, "ground_state": {"method": "r²SCAN+U", "program": "dft", "energy_above_hull_meV_per_atom": 27, "magnetic_order": "antiferromagnetic"}, "notes_on_the_results": {"notes": ["These values belong to the calculated collinear order, which may well not be the real one, and another order would have others. With no atom moved, an order that alternates from cell to cell lies 1.4 meV per Mn lower than the order that the search found.", "In the calculated order, spins are opposed in all of the Mn–Mn pairs at 3.03 Å. The real crystal's pattern can be another.", "It is an altermagnet, of d-wave type. No translation or inversion takes one spin's atoms to the other's, but a twofold rotation does. So the two spins' bands are split, with a sign that changes across two surfaces through Γ. Of the orders that were searched, the best that isn't an altermagnet lies within 0.5 meV per Mn of it, which is too close to rank. That compares the best order of each sort on the structure and k-points of the search's rougher runs, and so leaves out what each gains by relaxing. An order that alternates from cell to cell is no altermagnet. For each of the 5 distinct ways to double the cell, the one that is most like this order was also run, with no atom moved from this order's own relaxed structure. The lowest of those, which alternates across the (010) planes, lies 1.4 meV per Mn lower. The energy that is given for the best other order counts the lowest of the doubled cells too.", "The splittings leave out spin–orbit coupling, and are between each band and the same band of the other spin at its k-point. A mean splitting is over a mesh of 1,009 k-points that is skewed to keep off the planes where symmetry allows no splitting. The largest splitting found in the top 1 eV of the filled states is 0.44 eV, between −0.47 and −0.02 eV from the valence top, at the zone-boundary point k = (0.5, 0.5, −0.5). Bands are paired in order of energy, which understates a splitting where they cross. Here k is in the reciprocal axes of the conventional cell.", "Its class and wave type belong to the distorted crystal, and can be others in space group Imma, with which the relaxation began.", "The remaining notes are on the crystal's structure and ground state.", "The crystal's relaxation began in space group Imma with 14 atoms in the primitive cell, and didn't keep that symmetry.", "Against the structure on which the magnetic orders were first compared, the lowest one's relaxation strains the crystal by up to 4.2% and shifts atoms by up to 0.11 Å."]}, "run_times": {"this_property": ["r²SCAN+U single point with band energies (14 atoms, 252 k-points, bands at 504 k-points, spin-polarised): 75 s on 16 vCPUs (Intel Xeon).", "r²SCAN+U single point, 6 runs (spin-polarised): from 12 s to 50 s (both of those: 28 atoms, 64 k-points) on 16 vCPUs, summing to 3.2 min.", "Together these used 71 vCPU-minutes."]}}